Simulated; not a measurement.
{"material": "amorphous Ge₂₃Sb₂₃Ga₁₃Se₄₁", "nominal_atomic_percent": {"Ga": 13.0, "Ge": 23.0, "Sb": 23.0, "Se": 41.0}, "how_its_cells_were_made": "A learned potential (a NEP) cooled 6 melts of about 100 atoms (starting temperature 1200 K) at 0.7 K/ps, under 0.3 GPa, and another, PET-MAD, annealed them. VASP, in r²SCAN+rVV10 without spin, then relaxed each glass's atoms and volume at 0 K. The melts were cooled under a load, which was chosen to bring six trial glasses near their measured densities. So fast a quench leaves more disorder than a real glass has, and the composition may really crystallise or unmix.", "cell": "Number 1 of 6. One cell's values scatter about the glass's.", "atoms_in_the_cell": {"Ga": 13, "Ge": 23, "Sb": 23, "Se": 41}, "structure": {"method": "A learned potential's quench, last relaxed in r²SCAN+rVV10 by our DFT code.", "cubic_cell_side_angstrom": 14.138, "positions_angstrom": {"Ga": [[9.42, 5.56, 7.1], [7.94, 4.25, 3.9], [6.13, 7.37, 2.65], [10.29, 2.34, 12.89], [1.1, 13.86, 8.63], [3.44, 10.85, 8.78], [12.75, 11.59, 9.02], [13.25, 13.24, 5.54], [5.13, 3.47, 11.11], [11.06, 11.25, 6.39], [2.15, 7.49, 9.4], [3.02, 5.59, 6.8], [3.36, 13.97, 11.68]], "Ge": [[11.58, 5.96, 3.96], [7.81, 12.34, 13.02], [4.94, 12.44, 1.76], [3.0, 4.58, 10.48], [4.54, 4.1, 3.44], [8.2, 3.09, 9.36], [8.52, 0.79, 10.22], [10.91, 10.39, 12.11], [0.44, 5.26, 12.82], [13.67, 5.5, 1.09], [8.59, 7.31, 9.96], [4.51, 9.42, 5.39], [2.65, 12.36, 0.8], [2.79, 5.57, 4.35], [6.91, 12.41, 7.42], [8.6, 12.61, 9.19], [7.33, 0.57, 12.37], [10.48, 8.33, 8.73], [2.33, 7.65, 3.15], [8.73, 11.04, 11.13], [0.07, 7.71, 2.04], [8.4, 5.01, 11.04], [0.9, 3.92, 4.22]], "Sb": [[0.95, 3.83, 8.85], [11.92, 12.71, 13.14], [7.59, 11.65, 4.97], [5.97, 0.69, 2.36], [13.71, 2.19, 11.71], [1.07, 11.67, 2.8], [4.79, 11.93, 4.38], [5.99, 3.9, 5.65], [12.35, 8.49, 3.82], [12.66, 3.98, 5.43], [11.1, 4.91, 1.56], [4.57, 9.93, 12.42], [11.71, 2.52, 3.04], [5.77, 1.06, 5.3], [2.14, 1.51, 4.66], [10.08, 9.37, 2.07], [3.5, 2.09, 2.08], [12.77, 11.1, 1.34], [10.97, 8.21, 13.72], [6.4, 10.68, 0.38], [13.76, 8.98, 13.87], [4.91, 0.04, 7.92], [8.36, 0.15, 5.89]], "Se": [[1.82, 14.05, 13.52], [1.64, 9.72, 9.8], [10.17, 4.72, 12.53], [6.0, 7.59, 5.02], [9.16, 2.27, 3.38], [13.14, 4.73, 10.97], [2.24, 6.56, 11.8], [0.23, 14.07, 3.42], [2.35, 10.49, 13.52], [10.74, 0.84, 11.06], [9.5, 3.18, 7.4], [12.44, 2.02, 13.97], [11.53, 6.41, 7.9], [2.9, 3.18, 7.1], [8.19, 7.62, 1.43], [2.56, 1.18, 9.88], [7.27, 9.17, 10.81], [9.49, 9.55, 6.91], [5.88, 2.91, 8.9], [6.33, 4.98, 2.04], [6.35, 5.2, 12.19], [0.03, 12.74, 10.46], [13.76, 0.85, 7.09], [4.12, 8.29, 1.67], [2.72, 12.6, 7.25], [4.18, 6.31, 8.9], [5.13, 9.58, 7.71], [7.48, 6.63, 7.97], [9.27, 6.17, 4.72], [10.82, 12.94, 8.24], [8.23, 1.94, 14.04], [0.77, 6.26, 7.78], [1.71, 3.23, 12.85], [5.06, 1.41, 12.59], [4.68, 12.08, 10.74], [11.21, 12.6, 4.44], [9.68, 12.65, 0.37], [12.18, 9.45, 10.12], [2.17, 8.96, 5.2], [13.5, 10.99, 6.77], [0.74, 3.61, 1.84]]}}, "density": {"method": "The volume that VASP's r²SCAN+rVV10 gave after the learned potential's quench.", "known_error": "It was about 4% under the measured density in 32 chalcogenide glasses and films.", "g_per_cm3": 5.06}, "thermal_conductivity": {"method": "Calculated by the harmonic theory of Allen and Feldman, in r²SCAN+rVV10 without spin, by our plane-wave PAW DFT code. That relaxed the cell's atoms again at its volume, to 0.003 eV/Å, and found its force constants by perturbation theory, at 420 eV and Γ. They were interpolated to 4×4×4 wavevectors, with the long-ranged forces of the Born charges. A mode's diffusivity sums its couplings to the others by the heat flux, and we gave that sum's delta function a Gaussian's standard deviation of 0.42 meV, which is four spacings of the lower half of the modes. The modes have Bose–Einstein statistics, and the structure is frozen at every temperature. Anharmonicity, the long free paths of sound waves, any electrons' heat and a film's interfaces are left out.", "known_error": "It usually reads low, and it failed its check on changes. For about 35 chalcogenide glasses and films at room temperature, it gave a median of about 0.75 of the measured value, and 0.6 to 1.15 for eight in ten. Most bulk selenides read about 0.7, as did Ge₂Sb₂Te₅, the best-measured film, while one laboratory's films and two Te-rich glasses mostly read high. It followed the changes among bulk Ge–Ga–Se glasses, but among like tellurides it did worse than assuming none. Other temperatures are unchecked, and many such glasses soften or crystallise below 600 K.", "at_300_k_w_per_m_k": 0.171, "along_x_y_and_z_at_300_k_w_per_m_k": [0.181, 0.18, 0.153], "by_temperature_w_per_m_k": {"100 K": 0.154, "150 K": 0.164, "200 K": 0.168, "250 K": 0.17, "300 K": 0.171, "400 K": 0.173, "500 K": 0.173, "600 K": 0.174}}, "dielectric_response": {"method": "Perturbation theory in r²SCAN+rVV10 by our DFT code, on one shifted k-point, with the ions' part from the harmonic modes at Γ. One soft mode can dominate that part in a cell.", "known_error": "These weren't checked against measurements, and defect levels in a quenched cell's gap can inflate them. In 99 chalcogenide cells the electronic constant was a median 6% above that of a method in VASP, and the static one 9%. In this cell, the program warned that the k-points may be too few for this response.", "electronic_dielectric_constant": 12.0, "static_dielectric_constant": 18.2, "mean_born_charges_e": {"Ga": 2.58, "Ge": 1.35, "Sb": 0.78, "Se": -2.01}}, "run_times": ["r²SCAN+rVV10 relaxation, perturbation theory with a field and Allen–Feldman sums in our DFT code (100 atoms): 3,161 s on 16 vCPUs (AMD EPYC)."]}